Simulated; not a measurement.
{"property": "how strain changes a point defect's energies", "host": "fcc Au", "formula": "Au", "defect": "S on a site of Au", "symbol": "S_Au", "method": "Plane-wave PAW DFT, in a supercell of 108 sites with 6×6×6 k-points, Methfessel–Paxton smearing of 0.2 eV and the defect's own symmetry, at 0 K and without vibrations, dispersion or spin–orbit coupling. It started on that site and was rattled and relaxed, and no other site was searched. PBEsol relaxed the atoms to 0.005 eV/Å without strain, and to 0.01 at each strain of the series. r²SCAN and RPBE each moved the atoms again, without strain. Each method has its own lattice and elastic constants, and its cutoff's middle is 390 eV in PBEsol, 450 eV in r²SCAN and 390 eV in RPBE. Each relaxed cell was searched for lower electronic states of that symmetry. A strained one starts from the unstrained structure and magnetic order, so another form may come lower under strain. Dipoles come from the stress less the perfect supercell's, averaged over the defect's own symmetry.", "known_error": "On about 4×4×4 k-points the main method (PBEsol, or RPBE in Fe, Co and Ni) missed 63 measured volumes of solutes and vacancies in elemental metals by just over 25% of their mean size on average, with every clear sign right, which narrowly fails a mark that was set beforehand. It was worst in iron and for both vacancies that were checked, whose contractions came out about twice the measured ones. No compound was checked. The series' departures from straight lines depend on the k-mesh, and are unsure.", "definitions": "Strain and stress are positive in tension. The conventional cell's a lies along x and its b in the plane of x and y, and tensors are listed as xx, yy, zz, yz, xz and xy. The elastic dipole is minus the formation energy's slope in the strain, with the atoms' chemical potentials fixed. The relaxation volume is that energy's slope in the pressure, where 1 Å³ is 6.24 meV/GPa. It's the crystal's change of volume at a fixed number of sites. An atom's listed neighbours are only its nearest, and may leave out bonds that are over about a tenth longer. Under biaxial strain the crystal is a film on the named plane with a free face, and under uniaxial stress a bar along the named direction with free sides, both by linear elasticity. Slopes are for the printed orientation under each equivalent plane or direction. The series takes at each sign the one that lowers the energy most, as if the defect could turn.", "notes": ["At a biaxial strain of +1% in PBEsol, the defect may have changed its form, as an atom moved 0.44 Å.", "At a biaxial strain of +2% in PBEsol, the defect may have changed its form, as an atom moved 0.53 Å."], "host_crystal": {"space_group": "Fm-3m", "a_b_c_Å": {"PBEsol": [4.083, 4.083, 4.083], "r²SCAN": [4.124, 4.124, 4.124], "RPBE": [4.198, 4.198, 4.198]}, "volume_per_atom_Å3": {"PBEsol": 17.01, "r²SCAN": 17.54, "RPBE": 18.5}, "bulk_modulus_GPa": {"PBEsol": 175, "r²SCAN": 154, "RPBE": 121}, "elastic_constants_in_PBEsol_GPa": {"C11": 193, "C12": 166, "C44": 34}}, "structure_in_PBEsol": {"point_group_within_0.04_Å": "4mm", "in_words": "One S has 4 Au at 2.65 Å and 4 Au at 2.92 Å, and lies 0.40 Å from a site of Au, which in the perfect crystal has 12 neighbours at a mean 2.89 Å.", "nearest_atoms_Å": ["S 0.00 0.00 0.00", "Au 2.07 1.66 0.00", "Au -2.07 1.66 0.00", "Au 0.00 1.66 2.07", "Au 0.00 1.66 -2.07", "Au 2.04 -0.41 2.04", "Au 2.04 -0.41 -2.04", "Au -2.04 -0.41 2.04", "Au -2.04 -0.41 -2.04"]}, "Bader_charges_and_volumes_in_PBEsol": "S -0.22 e and 15.7 Å³", "elastic_dipole_eV": {"PBEsol": [1.4, 1.5, 1.4, 0.0, 0.0, 0.0], "r²SCAN": [2.9, 2.9, 2.9, 0.0, 0.0, 0.0], "RPBE": [2.5, 2.4, 2.5, 0.0, 0.0, 0.0]}, "relaxation_volume_Å3": {"PBEsol": 1.3, "r²SCAN": 3.1, "RPBE": 3.3}, "slopes_of_the_formation_energy": {"meV_per_%_of_biaxial_strain": {"(1 1 1), (1 -1 -1), (1 1 -1), (1 -1 1)": {"PBEsol": -9, "r²SCAN": -16, "RPBE": -14}}, "meV_per_%_of_strain_under_uniaxial_stress": {"[1 0 0], [0 0 1]": {"PBEsol": 0, "r²SCAN": -2, "RPBE": -2}, "[0 1 0]": {"PBEsol": -2, "r²SCAN": -2, "RPBE": -1}}}, "agreement_of_the_methods": "Each of the defect's volumes and slopes has 3 methods. Of the 2 that aren't close to zero, they agree on every sign, and their range is a median 52% of the largest size.", "series_in_PBEsol": {"hydrostatic_pressure": {"volume_change_%": [-1.5, 0.0, 1.5], "pressure_GPa": [2.75, 0.0, -2.5], "defect": {"change_in_formation_energy_meV": [16, 0, -27], "mean_distance_from_S_to_its_8_nearest_Au_Å": [2.786, 2.784, 2.787]}}, "biaxial_strain_on_(1 1 1)_unless_another_is_named": {"strain_%": [-2.0, -1.0, 0.0, 1.0, 2.0], "stress_GPa": [-4.1, -1.83, 0.0, 1.45, 2.59], "volume_change_per_unit_strain": 0.62, "defect": {"change_in_formation_energy_meV": [-29, -12, 0, -36, -86], "mean_distance_from_S_to_its_8_nearest_Au_Å": [2.788, 2.785, 2.784, 2.847, 2.867]}}, "uniaxial_stress_along_[1 0 0]_unless_another_is_named": {"strain_%": [-1.0, 0.0, 1.0], "stress_GPa": [-0.35, 0.0, 0.42], "volume_change_per_unit_strain": 0.07, "defect": {"direction": ["[1 0 0]", null, "[0 1 0]"], "change_in_formation_energy_meV": [-2, 0, -6], "mean_distance_from_S_to_its_8_nearest_Au_Å": [2.78, 2.784, 2.779]}}}, "run_times": ["PBEsol relaxation, in the DFT code (108 atoms): 79 s on 32 vCPUs (Intel Xeon).", "PBEsol relaxation and search for lower states of the perfect supercell, in the DFT code (108 atoms): 96 s on 32 vCPUs (Intel Xeon).", "PBEsol relaxation and search for lower states, in the DFT code (108 atoms): 670 s on 32 vCPUs (Intel Xeon).", "PBEsol relaxations and searches for lower states under strain of the perfect supercell, in the DFT code, 4 runs (108 atoms): 174 to 859 s each on 32 vCPUs (AMD EPYC).", "PBEsol relaxations and searches for lower states under strain, in the DFT code, 3 runs (108 atoms): 823 to 5,296 s each on 32 vCPUs (AMD EPYC).", "PBEsol relaxations and searches for lower states under strain, in the DFT code, in which at least one calculation stopped for want of memory, 2 runs (108 atoms): 494 to 928 s each on 32 vCPUs (AMD EPYC, Intel Xeon).", "r²SCAN relaxation and search for lower states of the perfect supercell, in the DFT code (108 atoms): 199 s on 32 vCPUs (AMD EPYC).", "r²SCAN relaxation and search for lower states, in the DFT code (108 atoms): 596 s on 32 vCPUs (Intel Xeon).", "RPBE relaxation and search for lower states of the perfect supercell, in the DFT code (108 atoms): 80 s on 32 vCPUs (AMD EPYC).", "RPBE relaxation and search for lower states, in the DFT code (108 atoms): 421 s on 32 vCPUs (AMD EPYC 9755)."]}